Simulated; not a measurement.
{"formula": "La2Ni3ZnSn4", "space_group": "P-4m2", "property": "relaxed structure and formation energy", "method": {"name": "r²SCAN", "program": "dft", "known_error": "On alloys and other crystals with few anions or none in our tests, it missed measured formation enthalpies by 0.05 eV per atom and volumes by 1.5% on average. Its competing phases and elements may have used any of our builds. Put on one zero, their energies agreed within 0.13 meV per atom in nine of ten, but about one magnetic run in fifty ended in another state."}, "notes": ["A learned potential took the relaxation's first steps, and DFT finished it. No distortion of lower symmetry was looked for, except any that an order of spins or orbitals brings, so the crystal may be unstable against one.", "The values with spin–orbit coupling rest on a further run, with no atom moved. All the others leave it out.", "The hull is built from a list of measured and predicted phases of these elements, in the same method. Most of those were relaxed by a learned potential and then loosely by DFT, which in a few left the potential's cell as it was.", "In our tests the cohesive energies of 22 transition metals missed by 0.4 eV per atom on average, and a compound carries its elements' errors in proportion.", "The states at the Fermi level are averaged over about 0.1 eV.", "A label such as Ni1 counts that element's sites, in the structure's order.", "Our list of phases has no other structure of this formula, so none was compared.", "r²SCAN puts grey tin, the reference for Sn, about 0.1 eV per atom too far below white tin, the metal (against the real difference in Mehl et al., arXiv:2010.07168). So a metal's formation energy can be about 0.1 eV too high for each Sn atom, as our fit to measured intermetallics also finds, with a wide scatter. That changes its energy above the hull only where elemental Sn is a competing phase."], "structure": {"cell": {"a": 4.457, "c": 10.495}, "sites": [["La", "2g", 0, 0.5, 0.248], ["Ni", "1a", 0, 0, 0], ["Ni", "2g", 0, 0.5, 0.6226], ["Zn", "1b", 0.5, 0.5, 0], ["Sn", "1c", 0.5, 0.5, 0.5], ["Sn", "1d", 0, 0, 0.5], ["Sn", "2g", 0, 0.5, 0.8635]], "relaxed_in": "r²SCAN", "before_relaxation": {"source": "a calculated one from the Alexandria database", "space_group": "P-4m2", "cell": {"a": 4.513, "c": 10.448}, "sites": [["La", "2g", 0, 0.5, 0.2466], ["Ni", "1a", 0, 0, 0], ["Ni", "2g", 0, 0.5, 0.6215], ["Zn", "1b", 0.5, 0.5, 0], ["Sn", "1c", 0.5, 0.5, 0.5], ["Sn", "1d", 0, 0, 0.5], ["Sn", "2g", 0, 0.5, 0.8636]]}}, "values": {"formation_energy_eV_per_atom": -0.575, "energy_above_hull_meV_per_atom": 34, "cohesive_energy_eV_per_atom": 4.21, "band_gap_eV": 0.0, "states_at_fermi_level_per_eV_per_atom": 0.46, "unenhanced_sommerfeld_coefficient_mJ_per_K2_per_mol_of_atoms": 1.08, "density_g_per_cm3": 7.92, "volume_Å3_per_atom": 20.85, "magnetic_order": "none", "formation_energy_with_spin_orbit_eV_per_atom": -0.575, "band_gap_with_spin_orbit_eV": 0.0, "states_at_fermi_level_with_spin_orbit_per_eV_per_atom": 0.46, "dimensions_of_bonding": 3, "is_polar": false, "nearest_neighbours_Å": {"Ni–Sn": 2.53, "Zn–Sn": 2.65, "La–Sn": 3.36}, "neighbours": {"La": "8 Sn (4 at 3.36 and 4 at 3.46 Å), 6 Ni at 3.43 Å and 2 Zn at 3.43 Å [1 more Sn at 4.04 Å]", "Ni1": "4 Sn at 2.65 Å, 4 Zn at 3.15 Å and 4 La at 3.43 Å", "Ni2": "5 Sn (1 at 2.53 and 4 at 2.57 Å) and 4 La at 3.43 Å", "Zn": "4 Sn at 2.65 Å, 4 Ni at 3.15 Å and 4 La at 3.43 Å", "Sn1 and Sn2": "4 Ni at 2.57 Å, 4 Sn at 3.15 Å and 4 La at 3.46 Å [distorted cuboctahedron]", "Sn3": "3 Ni (1 at 2.53 and 2 at 2.65 Å), 2 Zn at 2.65 Å and 4 La at 3.36 Å"}, "lowest_mixture_of_other_formulas": [{"formula": "LaNiSn2", "space_group": "Cmcm", "share_of_atoms": 0.8, "formation_energy_eV_per_atom": -0.698, "structure_is_from": "the Materials Project"}, {"formula": "NiZn", "space_group": "P4/mmm", "share_of_atoms": 0.2, "formation_energy_eV_per_atom": -0.254, "structure_is_from": "the Materials Project"}], "energy_above_that_mixture_meV_per_atom": 34}, "notes_on_the_results": {"notes": ["The formation energy is relative to double hcp La, ferromagnetic fcc Ni, hcp Zn and grey Sn.", "No lower state came from starting with parallel or opposed spins."]}, "run_times": {"relaxation_and_ground_state": ["The learned potential PET-OMat, first guess at the structure, which DFT may not use (10 atoms): 9 s on 4 vCPUs (Intel Xeon).", "r²SCAN single point, 9 runs (10 atoms): from 14 s (196 k-points, light settings) to 36 s (192 k-points, spin-polarised, light settings) on 4 vCPUs (AMD EPYC), summing to 3.7 min.", "r²SCAN single point, 3 runs (20 atoms, spin-polarised, light settings): from 14 s (98 k-points) to 26 s (96 k-points) on 16 vCPUs (AMD EPYC), summing to 56 s.", "r²SCAN relaxation (10 atoms, 196 k-points, 4 steps): 7 s on 16 vCPUs (AMD EPYC).", "r²SCAN single point with band energies (10 atoms, 256 k-points, bands at 121 k-points): 15 s on 16 vCPUs (AMD EPYC).", "r²SCAN single point with density of states (10 atoms, 147 k-points, 1,176-point k-mesh for the density of states): 16 s on 16 vCPUs (AMD EPYC).", "r²SCAN+SOC single point with density of states (10 atoms, 147 k-points, 1,176-point k-mesh for the density of states): 43 s on 16 vCPUs (AMD EPYC).", "Together these used 52 vCPU-minutes."]}}